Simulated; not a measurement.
{"formula": "Ti4PtZn3", "space_group": "Pmma", "property": "altermagnetism and spin splitting", "method": {"name": "r²SCAN", "program": "dft", "known_error": "Its classing of a given order agreed with a second analysis for all 137 antiferromagnets in our tests, so it is as sure as the calculated order and structure."}, "notes": ["The values leave out spin–orbit coupling.", "The remaining notes are on the crystal's structure and ground state.", "r²SCAN can give a metal moments that are too large, or that the real one lacks, and can choose the wrong order."], "structure": {"cell": {"a": 9.012, "b": 5.734, "c": 4.763}, "sites": [["Ti", "4g", 0, 0.2506, 0], ["Ti", "4k", 0.25, 0.2515, 0.3514], ["Pt", "2c", 0, 0, 0.5], ["Zn", "2d", 0, 0.5, 0.5], ["Zn", "2e", 0.25, 0, 0.8389], ["Zn", "2f", 0.25, 0.5, 0.8482]], "relaxed_in": "r²SCAN", "starting_structure": "a calculated one from the Alexandria database"}, "values": {"is_altermagnet": false, "largest_spin_moment_within_a_sphere_μB": 0.74, "best_other_order_less_best_altermagnet_meV_per_magnetic_atom": -32}, "ground_state": {"method": "r²SCAN", "program": "dft", "energy_above_hull_meV_per_atom": 55, "magnetic_order": "antiferromagnetic"}, "notes_on_the_results": {"notes": ["In the calculated order, spins are parallel out to 2.88 Å, and opposed in all of the Ti1–Ti2 pairs at 3.82 Å and in none at 4.00 Å. An element's sites are numbered as they come in the structure. The real crystal's pattern can be another.", "It isn't an altermagnet, since a translation takes one spin's atoms to the other's, which makes the two spins' bands the same at every k-point. Of the orders that were searched, the best altermagnet lies 32 meV per Ti higher. That compares the best order of each sort on the structure and k-points of the search's rougher runs, and so leaves out what each gains by relaxing."]}}